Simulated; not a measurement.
{"material": "amorphous Hf₀.₅Si₀.₅O₁.₇₁N₀.₁₉ on GaN", "family": "amorphous insulators on GaN and silicon carbide", "design": {"channel": "GaN", "host": "Hf", "guest": "Si", "share": 0.5, "nitrogen": 0.1}, "what": "one periodic stack of amorphous Hf₀.₅Si₀.₅O₁.₇₁N₀.₁₉ and GaN(0001), with two interfaces", "formula": "Ga120Hf19H18N128O73Si19", "method": "Quenched from the melt with the learned potential PET-MAD, and partly relaxed in r²SCAN with the channel's inner planes held. The barriers use this stack's line-up, HSE06 edges for the channel, and dielectric-dependent PBE0 edges for the vibrating glass. The channel is two mirrored halves, whose backs are capped with hydrogen and face each other across a gap.", "check_against_measurements": {"summary": "Barriers for holes were compared with 18 photoemission values from three groups, mostly of simple oxides on GaN. A change of insulator within one group's values was 0.63 eV off, against 1.03 eV for predicting no change, but among the metal oxides alone it was hardly better than predicting no change. Barriers for electrons failed the same check (1.6 eV off, no better than no change), and oxynitrides, the interface's own dipole and the other properties are unchecked.", "properties": {"barrier for holes": {"bar": "missed, with an error in a change of 0.63 eV, where 0.5 was allowed and predicting no change gives 1.03", "least_change_taken_as_resolved": "0.65 eV"}}, "failed": {"barrier for electrons": "an error in a change of 1.63 eV, against a bar of 0.50 and 1.60 for predicting no change"}}, "known_limit": "Against 12 measured cases on GaN and SiC, ten of this method's conduction edges were within about 0.8 eV, as often high as low. MgO's was about 3 eV too low, and that of an oxide of Al and Ti 1.5 eV too high. So a change in the barrier for electrons between insulators was no better than predicting none.", "caveats": ["By our own rule, a cell is partly crystallised if its cations' strongest Bragg peak is over half a perfect crystal's. Glassy ones have 0.15 to 0.4 of it, and some lie between.", "The hybrid's gaps of these glasses can miss those of real films by about 2 eV either way. Silica's is 9.9 eV against a measured 8.9 (Afanas'ev and Stesmans, 2000), and MgO's barriers on GaN are 2.3 eV for holes and 0.1 for electrons, against a measured 1.2 and 2.8 (Supardan and colleagues, 2019)."], "against_photoemission": "This very pair wasn't compared. In the check's HfO₂ on GaN, the barrier for holes is 0.31 eV above the median of 2 series of measurements (whose values span 1.3 eV). In the check's SiO₂ on GaN, the barrier for holes is within 0.1 eV of the median of 2 series of measurements (whose values span 1.2 eV). Nitrogen moves the valence edge, and this design may miss by another amount.", "quench_ps": 13.8, "partly_crystallised": false, "strongest_bragg_peak_of_the_cations": 0.289, "barriers_ev": {"electrons": 2.693, "holes": 0.501}, "r2scan_gap_at_one_k_point_ev": 1.658, "largest_force_left_ev_angstrom": 0.43, "structure_from_learned_potential": {"lattice_angstrom": [[9.567, 5.524, 0.0], [-9.567, 5.524, 0.0], [0.0, 0.0, 45.899]], "sites_fractional": [["Ga", 0.9994, 0.495, 0.6115], ["Ga", 0.1575, 0.8279, 0.6088], ["Ga", 0.9925, 0.9967, 0.6125], ["Ga", 0.1702, 0.332, 0.6115], ["Ga", 0.3297, 0.6677, 0.609], ["Ga", 0.3292, 0.1632, 0.6118], ["Ga", 0.5021, 0.5013, 0.6095], ["Ga", 0.6594, 0.826, 0.6098], ["Ga", 0.4932, 0.993, 0.6099], ["Ga", 0.6635, 0.3297, 0.6103], ["Ga", 0.8295, 0.6612, 0.611], ["Ga", 0.8301, 0.166, 0.6121], ["N", 0.161, 0.6608, 0.5957], ["N", 0.3273, 0.997, 0.5977], ["N", 0.1621, 0.1621, 0.5977], ["N", 0.3345, 0.5014, 0.5975], ["N", 0.4955, 0.8307, 0.5955], ["N", 0.4972, 0.3301, 0.5969], ["N", 0.6664, 0.6636, 0.5957], ["N", 0.8257, 0.9978, 0.5981], ["N", 0.6621, 0.1633, 0.5974], ["N", 0.8338, 0.4941, 0.5976], ["N", 0.9914, 0.8312, 0.5971], ["N", 0.0016, 0.3298, 0.5984], ["Ga", 0.1657, 0.6655, 0.5539], ["Ga", 0.3328, 0.0001, 0.5547], ["Ga", 0.1658, 0.1656, 0.5551], ["Ga", 0.3336, 0.5002, 0.5545], ["Ga", 0.4997, 0.8332, 0.5538], ["Ga", 0.4996, 0.3325, 0.5545], ["Ga", 0.6669, 0.6663, 0.5539], ["Ga", 0.8325, 1.0, 0.5552], ["Ga", 0.6665, 0.1664, 0.5547], ["Ga", 0.8339, 0.4994, 0.5548], ["Ga", 0.9982, 0.8333, 0.5547], ["Ga", 0.0004, 0.333, 0.5551], ["N", 0.0, 0.5, 0.5408], ["N", 0.1667, 0.8333, 0.5408], ["N", 0.0, 0.0, 0.5408], ["N", 0.1667, 0.3333, 0.5408], ["N", 0.3333, 0.6667, 0.5408], ["N", 0.3333, 0.1667, 0.5408], ["N", 0.5, 0.5, 0.5408], ["N", 0.6667, 0.8333, 0.5408], ["N", 0.5, 0.0, 0.5408], ["N", 0.6667, 0.3333, 0.5408], ["N", 0.8333, 0.6667, 0.5408], ["N", 0.8333, 0.1667, 0.5408], ["Ga", 0.0, 0.5, 0.4981], ["Ga", 0.1667, 0.8333, 0.4981], ["Ga", 0.0, 0.0, 0.4981], ["Ga", 0.1667, 0.3333, 0.4981], ["Ga", 0.3333, 0.6667, 0.4981], ["Ga", 0.3333, 0.1667, 0.4981], ["Ga", 0.5, 0.5, 0.4981], ["Ga", 0.6667, 0.8333, 0.4981], ["Ga", 0.5, 0.0, 0.4981], ["Ga", 0.6667, 0.3333, 0.4981], ["Ga", 0.8333, 0.6667, 0.4981], ["Ga", 0.8333, 0.1667, 0.4981], ["N", 0.1667, 0.6667, 0.4842], ["N", 0.3333, 1.0, 0.4842], ["N", 0.1667, 0.1667, 0.4842], ["N", 0.3333, 0.5, 0.4842], ["N", 0.5, 0.8333, 0.4842], ["N", 0.5, 0.3333, 0.4842], ["N", 0.6667, 0.6667, 0.4842], ["N", 0.8333, 1.0, 0.4842], ["N", 0.6667, 0.1667, 0.4842], ["N", 0.8333, 0.5, 0.4842], ["N", 0.0, 0.8333, 0.4842], ["N", 1.0, 0.3333, 0.4842], ["Ga", 0.1667, 0.6667, 0.4415], ["Ga", 0.3333, 1.0, 0.4415], ["Ga", 0.1667, 0.1667, 0.4415], ["Ga", 0.3333, 0.5, 0.4415], ["Ga", 0.5, 0.8333, 0.4415], ["Ga", 0.5, 0.3333, 0.4415], ["Ga", 0.6667, 0.6667, 0.4415], ["Ga", 0.8333, 1.0, 0.4415], ["Ga", 0.6667, 0.1667, 0.4415], ["Ga", 0.8333, 0.5, 0.4415], ["Ga", 0.0, 0.8333, 0.4415], ["Ga", 1.0, 0.3333, 0.4415], ["N", 0.0, 0.5, 0.4276], ["N", 0.1667, 0.8333, 0.4276], ["N", 0.0, 0.0, 0.4276], ["N", 0.1667, 0.3333, 0.4276], ["N", 0.3333, 0.6667, 0.4276], ["N", 0.3333, 0.1667, 0.4276], ["N", 0.5, 0.5, 0.4276], ["N", 0.6667, 0.8333, 0.4276], ["N", 0.5, 0.0, 0.4276], ["N", 0.6667, 0.3333, 0.4276], ["N", 0.8333, 0.6667, 0.4276], ["N", 0.8333, 0.1667, 0.4276], ["Ga", 0.0, 0.5, 0.385], ["Ga", 0.1667, 0.8333, 0.385], ["Ga", 0.0, 0.0, 0.385], ["Ga", 0.1667, 0.3333, 0.385], ["Ga", 0.3333, 0.6667, 0.385], ["Ga", 0.3333, 0.1667, 0.385], ["Ga", 0.5, 0.5, 0.385], ["Ga", 0.6667, 0.8333, 0.385], ["Ga", 0.5, 0.0, 0.385], ["Ga", 0.6667, 0.3333, 0.385], ["Ga", 0.8333, 0.6667, 0.385], ["Ga", 0.8333, 0.1667, 0.385], ["N", 0.1667, 0.6667, 0.371], ["N", 0.3333, 1.0, 0.371], ["N", 0.1667, 0.1667, 0.371], ["N", 0.3333, 0.5, 0.371], ["N", 0.5, 0.8333, 0.371], ["N", 0.5, 0.3333, 0.371], ["N", 0.6667, 0.6667, 0.371], ["N", 0.8333, 1.0, 0.371], ["N", 0.6667, 0.1667, 0.371], ["N", 0.8333, 0.5, 0.371], ["N", 0.0, 0.8333, 0.371], ["N", 1.0, 0.3333, 0.371], ["H", 0.3333, 1.0, 0.3488], ["H", 0.1667, 0.1667, 0.3488], ["H", 0.3333, 0.5, 0.3488], ["H", 0.5, 0.8333, 0.3488], ["H", 0.6667, 0.6667, 0.3488], ["H", 0.6667, 0.1667, 0.3488], ["H", 0.8333, 0.5, 0.3488], ["H", 0.0, 0.8333, 0.3488], ["H", 1.0, 0.3333, 0.3488], ["Ga", 0.0029, 0.5047, 0.0011], ["Ga", 0.1701, 0.8364, 0.9993], ["Ga", 0.0082, 0.004, 0.996], ["Ga", 0.1724, 0.3376, 0.0016], ["Ga", 0.3314, 0.6701, 0.0025], ["Ga", 0.3399, 0.1726, 0.999], ["Ga", 0.5051, 0.5013, 0.0031], ["Ga", 0.6685, 0.8446, 0.0008], ["Ga", 0.5061, 1.0, 0.0049], ["Ga", 0.6664, 0.3336, 0.9971], ["Ga", 0.8344, 0.6752, 0.0003], ["Ga", 0.8404, 0.1672, 0.999], ["N", 0.1652, 0.6691, 0.0154], ["N", 0.34, 0.0054, 0.0138], ["N", 0.1719, 0.1704, 0.0132], ["N", 0.3382, 0.5041, 0.0145], ["N", 0.4978, 0.8324, 0.0164], ["N", 0.5044, 0.3346, 0.0147], ["N", 0.6662, 0.6745, 0.0146], ["N", 0.8434, 0.0041, 0.0133], ["N", 0.6736, 0.1699, 0.0126], ["N", 0.8327, 0.5026, 0.0119], ["N", 0.0035, 0.838, 0.0134], ["N", 0.004, 0.338, 0.0145], ["Ga", 0.166, 0.6672, 0.0572], ["Ga", 0.3331, 0.0006, 0.0567], ["Ga", 0.1667, 0.1662, 0.056], ["Ga", 0.3337, 0.5002, 0.0572], ["Ga", 0.4999, 0.8326, 0.0582], ["Ga", 0.5003, 0.3324, 0.0568], ["Ga", 0.667, 0.6682, 0.057], ["Ga", 0.8362, 0.001, 0.0559], ["Ga", 0.6691, 0.1686, 0.0564], ["Ga", 0.8329, 0.5003, 0.0558], ["Ga", 0.0006, 0.8348, 0.0559], ["Ga", 0.0005, 0.334, 0.0567], ["N", 0.0, 0.5, 0.0705], ["N", 0.1667, 0.8333, 0.0705], ["N", 0.0, 0.0, 0.0705], ["N", 0.1667, 0.3333, 0.0705], ["N", 0.3333, 0.6667, 0.0705], ["N", 0.3333, 0.1667, 0.0705], ["N", 0.5, 0.5, 0.0705], ["N", 0.6667, 0.8333, 0.0705], ["N", 0.5, 0.0, 0.0705], ["N", 0.6667, 0.3333, 0.0705], ["N", 0.8333, 0.6667, 0.0705], ["N", 0.8333, 0.1667, 0.0705], ["Ga", 0.0, 0.5, 0.1132], ["Ga", 0.1667, 0.8333, 0.1132], ["Ga", 0.0, 0.0, 0.1132], ["Ga", 0.1667, 0.3333, 0.1132], ["Ga", 0.3333, 0.6667, 0.1132], ["Ga", 0.3333, 0.1667, 0.1132], ["Ga", 0.5, 0.5, 0.1132], ["Ga", 0.6667, 0.8333, 0.1132], ["Ga", 0.5, 0.0, 0.1132], ["Ga", 0.6667, 0.3333, 0.1132], ["Ga", 0.8333, 0.6667, 0.1132], ["Ga", 0.8333, 0.1667, 0.1132], ["N", 0.1667, 0.6667, 0.1271], ["N", 0.3333, 1.0, 0.1271], ["N", 0.1667, 0.1667, 0.1271], ["N", 0.3333, 0.5, 0.1271], ["N", 0.5, 0.8333, 0.1271], ["N", 0.5, 0.3333, 0.1271], ["N", 0.6667, 0.6667, 0.1271], ["N", 0.8333, 1.0, 0.1271], ["N", 0.6667, 0.1667, 0.1271], ["N", 0.8333, 0.5, 0.1271], ["N", 0.0, 0.8333, 0.1271], ["N", 1.0, 0.3333, 0.1271], ["Ga", 0.1667, 0.6667, 0.1698], ["Ga", 0.3333, 1.0, 0.1698], ["Ga", 0.1667, 0.1667, 0.1698], ["Ga", 0.3333, 0.5, 0.1698], ["Ga", 0.5, 0.8333, 0.1698], ["Ga", 0.5, 0.3333, 0.1698], ["Ga", 0.6667, 0.6667, 0.1698], ["Ga", 0.8333, 1.0, 0.1698], ["Ga", 0.6667, 0.1667, 0.1698], ["Ga", 0.8333, 0.5, 0.1698], ["Ga", 0.0, 0.8333, 0.1698], ["Ga", 1.0, 0.3333, 0.1698], ["N", 0.0, 0.5, 0.1837], ["N", 0.1667, 0.8333, 0.1837], ["N", 0.0, 0.0, 0.1837], ["N", 0.1667, 0.3333, 0.1837], ["N", 0.3333, 0.6667, 0.1837], ["N", 0.3333, 0.1667, 0.1837], ["N", 0.5, 0.5, 0.1837], ["N", 0.6667, 0.8333, 0.1837], ["N", 0.5, 0.0, 0.1837], ["N", 0.6667, 0.3333, 0.1837], ["N", 0.8333, 0.6667, 0.1837], ["N", 0.8333, 0.1667, 0.1837], ["Ga", 0.0, 0.5, 0.2263], ["Ga", 0.1667, 0.8333, 0.2263], ["Ga", 0.0, 0.0, 0.2263], ["Ga", 0.1667, 0.3333, 0.2263], ["Ga", 0.3333, 0.6667, 0.2263], ["Ga", 0.3333, 0.1667, 0.2263], ["Ga", 0.5, 0.5, 0.2263], ["Ga", 0.6667, 0.8333, 0.2263], ["Ga", 0.5, 0.0, 0.2263], ["Ga", 0.6667, 0.3333, 0.2263], ["Ga", 0.8333, 0.6667, 0.2263], ["Ga", 0.8333, 0.1667, 0.2263], ["N", 0.1667, 0.6667, 0.2403], ["N", 0.3333, 1.0, 0.2403], ["N", 0.1667, 0.1667, 0.2403], ["N", 0.3333, 0.5, 0.2403], ["N", 0.5, 0.8333, 0.2403], ["N", 0.5, 0.3333, 0.2403], ["N", 0.6667, 0.6667, 0.2403], ["N", 0.8333, 1.0, 0.2403], ["N", 0.6667, 0.1667, 0.2403], ["N", 0.8333, 0.5, 0.2403], ["N", 0.0, 0.8333, 0.2403], ["N", 1.0, 0.3333, 0.2403], ["H", 0.3333, 1.0, 0.2625], ["H", 0.1667, 0.1667, 0.2625], ["H", 0.3333, 0.5, 0.2625], ["H", 0.5, 0.8333, 0.2625], ["H", 0.6667, 0.6667, 0.2625], ["H", 0.6667, 0.1667, 0.2625], ["H", 0.8333, 0.5, 0.2625], ["H", 0.0, 0.8333, 0.2625], ["H", 1.0, 0.3333, 0.2625], ["O", 0.7776, 0.0213, 0.8151], ["Si", 0.1502, 0.6717, 0.6618], ["Si", 0.8834, 0.1507, 0.7916], ["Si", 0.0433, 0.3977, 0.8322], ["Si", 0.6516, 0.4736, 0.6647], ["O", 0.59, 0.7508, 0.6458], ["O", 0.9982, 0.9962, 0.8205], ["O", 0.1864, 0.8408, 0.9041], ["O", 0.5326, 0.6107, 0.8595], ["O", 0.9617, 0.0998, 0.769], ["O", 0.2141, 0.352, 0.6512], ["Hf", 0.2759, 0.8966, 0.7706], ["O", 0.9007, 0.2106, 0.9607], ["O", 0.2786, 0.6075, 0.9082], ["Si", 0.8711, 0.9822, 0.8392], ["Hf", 0.943, 0.1187, 0.9045], ["Hf", 0.7363, 0.6733, 0.8787], ["O", 0.3513, 0.3139, 0.7001], ["O", 0.3892, 0.5688, 0.6909], ["Si", 0.1942, 0.8795, 0.8319], ["O", 0.3296, 0.2671, 0.8587], ["O", 0.0484, 0.0239, 0.9568], ["O", 0.0805, 0.5334, 0.8124], ["N", 0.5751, 0.7094, 0.9322], ["N", 0.6716, 0.6854, 0.8033], ["Hf", 0.4814, 0.7627, 0.6757], ["O", 0.4957, 0.4536, 0.6514], ["O", 0.3195, 0.6719, 0.9627], ["O", 0.7902, 0.9475, 0.9191], ["O", 0.7852, 0.2337, 0.7059], ["O", 0.7777, 0.1679, 0.8982], ["Si", 0.6846, 0.5621, 0.7866], ["O", 0.9567, 0.9906, 0.6511], ["Hf", 0.9234, 0.559, 0.828], ["N", 0.3882, 0.1273, 0.904], ["N", 0.6458, 0.4905, 0.7003], ["O", 0.3473, 0.1777, 0.9585], ["O", 0.2635, 0.251, 0.7944], ["O", 0.859, 0.9256, 0.7059], ["O", 0.1714, 0.7085, 0.696], ["Hf", 0.178, 0.6898, 0.9338], ["O", 0.654, 0.3074, 0.8984], ["Si", 0.3358, 0.3281, 0.6646], ["Hf", 0.8603, 0.3782, 0.8915], ["Hf", 0.3662, 0.5491, 0.9363], ["N", 0.2436, 0.0433, 0.7512], ["O", 0.332, 0.886, 0.8155], ["O", 0.3782, 0.4082, 0.9091], ["O", 0.7721, 0.1976, 0.782], ["Si", 0.6356, 0.8847, 0.9335], ["O", 0.7979, 0.696, 0.9621], ["O", 0.7859, 0.5521, 0.8592], ["O", 0.3276, 0.1852, 0.6522], ["Si", 0.2748, 0.1264, 0.878], ["O", 0.5425, 0.406, 0.7915], ["O", 0.7706, 0.8402, 0.8555], ["O", 0.0019, 0.5901, 0.9035], ["Hf", 0.4985, 0.5384, 0.7209], ["O", 0.9345, 0.1058, 0.8632], ["O", 0.6646, 0.5381, 0.9159], ["O", 0.1249, 0.0088, 0.6939], ["O", 0.8227, 0.5513, 0.7924], ["Hf", 0.1972, 0.0066, 0.9358], ["Si", 0.0425, 0.7403, 0.8859], ["Hf", 0.5537, 0.9718, 0.8137], ["Si", 0.7158, 0.9185, 0.7157], ["O", 0.0338, 0.5051, 0.654], ["O", 0.3016, 0.6932, 0.6495], ["O", 0.2478, 0.0138, 0.8525], ["O", 0.0584, 0.4629, 0.7174], ["O", 0.6447, 0.9622, 0.6886], ["O", 0.0272, 0.4984, 0.9587], ["O", 0.8243, 0.2095, 0.6513], ["Si", 0.5406, 0.6583, 0.8237], ["O", 0.646, 0.3255, 0.6531], ["O", 0.6974, 0.354, 0.7437], ["O", 0.3911, 0.5037, 0.8163], ["O", 0.7107, 0.0056, 0.7424], ["O", 0.5037, 0.7825, 0.8222], ["O", 0.4965, 0.9806, 0.6497], ["Si", 0.656, 0.6232, 0.9442], ["O", 0.493, 0.011, 0.7719], ["O", 0.1127, 0.7781, 0.6466], ["N", 0.0735, 0.7398, 0.8499], ["N", 0.8981, 0.3801, 0.8499], ["Hf", 0.6599, 0.1596, 0.7454], ["O", 0.9185, 0.5941, 0.7235], ["Si", 0.0764, 0.6152, 0.7241], ["O", 0.135, 0.0928, 0.8985], ["Hf", 0.6327, 0.1384, 0.674], ["O", 0.0215, 0.3378, 0.914], ["O", 0.7742, 0.6034, 0.6483], ["O", 0.1323, 0.8929, 0.7995], ["Hf", 0.9711, 0.322, 0.6857], ["O", 0.6917, 0.5869, 0.75], ["Hf", 0.3088, 0.1141, 0.7111], ["Si", 0.7503, 0.5042, 0.7289], ["O", 0.6379, 0.3141, 0.9582], ["O", 0.161, 0.4168, 0.8555], ["O", 0.5933, 0.7537, 0.7166], ["Hf", 0.1126, 0.0685, 0.7844], ["O", 0.0096, 0.2681, 0.8106], ["O", 0.5606, 0.0605, 0.8503], ["O", 0.5357, 0.9321, 0.9169], ["O", 0.3917, 0.4664, 0.7573], ["Hf", 0.5655, 0.0936, 0.8921], ["Si", 0.0296, 0.3548, 0.9493], ["Hf", 0.5127, 0.3182, 0.9281], ["O", 0.4952, 0.1108, 0.7081], ["Hf", 0.3394, 0.4416, 0.8671], ["O", 0.1817, 0.3761, 0.9603], ["Si", 0.9924, 0.0252, 0.685], ["Si", 0.3944, 0.4041, 0.7894], ["N", 0.1842, 0.8418, 0.9595], ["O", 0.9292, 0.7846, 0.8951], ["O", 0.5167, 0.4903, 0.9617], ["O", 0.0242, 0.1834, 0.6926], ["O", 0.6473, 0.9318, 0.9677], ["O", 0.1696, 0.7139, 0.7507]]}, "structure_after_r2scan": {"lattice_angstrom": [[9.567, 5.524, 0.0], [-9.567, 5.524, 0.0], [0.0, 0.0, 45.899]], "sites_fractional": [["Ga", 0.9995, 0.4951, 0.6118], ["Ga", 0.1578, 0.8286, 0.6092], ["Ga", 0.9924, 0.9972, 0.6129], ["Ga", 0.1708, 0.3319, 0.6117], ["Ga", 0.3296, 0.6682, 0.6096], ["Ga", 0.3293, 0.1632, 0.6117], ["Ga", 0.5026, 0.5024, 0.6105], ["Ga", 0.659, 0.8256, 0.6104], ["Ga", 0.4938, 0.9938, 0.6101], ["Ga", 0.6636, 0.3307, 0.6114], ["Ga", 0.8302, 0.6615, 0.6117], ["Ga", 0.83, 0.1666, 0.6127], ["N", 0.1611, 0.6611, 0.5958], ["N", 0.3274, 0.997, 0.5976], ["N", 0.1619, 0.1619, 0.5977], ["N", 0.3352, 0.5022, 0.5978], ["N", 0.4954, 0.8308, 0.5958], ["N", 0.4978, 0.3315, 0.5973], ["N", 0.6668, 0.6636, 0.5961], ["N", 0.8252, 0.9979, 0.5984], ["N", 0.6626, 0.165, 0.5977], ["N", 0.8337, 0.4943, 0.5979], ["N", 0.9914, 0.8315, 0.5974], ["N", 0.002, 0.3301, 0.5986], ["Ga", 0.1657, 0.6655, 0.5541], ["Ga", 0.3327, 0.0001, 0.5548], ["Ga", 0.1657, 0.1656, 0.5552], ["Ga", 0.3339, 0.5005, 0.5548], ["Ga", 0.4997, 0.8331, 0.554], ["Ga", 0.4999, 0.3329, 0.5548], ["Ga", 0.6669, 0.6663, 0.5543], ["Ga", 0.8323, 1.0, 0.5555], ["Ga", 0.6665, 0.1668, 0.555], ["Ga", 0.8337, 0.4994, 0.5551], ["Ga", 0.998, 0.8333, 0.5549], ["Ga", 0.0005, 0.333, 0.5554], ["N", 0.0, 0.5, 0.5408], ["N", 0.1667, 0.8333, 0.5408], ["N", 0.0, 0.0, 0.5408], ["N", 0.1667, 0.3333, 0.5408], ["N", 0.3333, 0.6667, 0.5408], ["N", 0.3333, 0.1667, 0.5408], ["N", 0.5, 0.5, 0.5408], ["N", 0.6667, 0.8333, 0.5408], ["N", 0.5, 0.0, 0.5408], ["N", 0.6667, 0.3333, 0.5408], ["N", 0.8333, 0.6667, 0.5408], ["N", 0.8333, 0.1667, 0.5408], ["Ga", 0.0, 0.5, 0.4981], ["Ga", 0.1667, 0.8333, 0.4981], ["Ga", 0.0, 0.0, 0.4981], ["Ga", 0.1667, 0.3333, 0.4981], ["Ga", 0.3333, 0.6667, 0.4981], ["Ga", 0.3333, 0.1667, 0.4981], ["Ga", 0.5, 0.5, 0.4981], ["Ga", 0.6667, 0.8333, 0.4981], ["Ga", 0.5, 0.0, 0.4981], ["Ga", 0.6667, 0.3333, 0.4981], ["Ga", 0.8333, 0.6667, 0.4981], ["Ga", 0.8333, 0.1667, 0.4981], ["N", 0.1667, 0.6667, 0.4842], ["N", 0.3333, 1.0, 0.4842], ["N", 0.1667, 0.1667, 0.4842], ["N", 0.3333, 0.5, 0.4842], ["N", 0.5, 0.8333, 0.4842], ["N", 0.5, 0.3333, 0.4842], ["N", 0.6667, 0.6667, 0.4842], ["N", 0.8333, 1.0, 0.4842], ["N", 0.6667, 0.1667, 0.4842], ["N", 0.8333, 0.5, 0.4842], ["N", 0.0, 0.8333, 0.4842], ["N", 1.0, 0.3333, 0.4842], ["Ga", 0.1667, 0.6667, 0.4415], ["Ga", 0.3333, 1.0, 0.4415], ["Ga", 0.1667, 0.1667, 0.4415], ["Ga", 0.3333, 0.5, 0.4415], ["Ga", 0.5, 0.8333, 0.4415], ["Ga", 0.5, 0.3333, 0.4415], ["Ga", 0.6667, 0.6667, 0.4415], ["Ga", 0.8333, 1.0, 0.4415], ["Ga", 0.6667, 0.1667, 0.4415], ["Ga", 0.8333, 0.5, 0.4415], ["Ga", 0.0, 0.8333, 0.4415], ["Ga", 1.0, 0.3333, 0.4415], ["N", 0.0, 0.5, 0.4276], ["N", 0.1667, 0.8333, 0.4276], ["N", 0.0, 0.0, 0.4276], ["N", 0.1667, 0.3333, 0.4276], ["N", 0.3333, 0.6667, 0.4276], ["N", 0.3333, 0.1667, 0.4276], ["N", 0.5, 0.5, 0.4276], ["N", 0.6667, 0.8333, 0.4276], ["N", 0.5, 0.0, 0.4276], ["N", 0.6667, 0.3333, 0.4276], ["N", 0.8333, 0.6667, 0.4276], ["N", 0.8333, 0.1667, 0.4276], ["Ga", 0.0, 0.5, 0.385], ["Ga", 0.1667, 0.8333, 0.385], ["Ga", 0.0, 0.0, 0.385], ["Ga", 0.1667, 0.3333, 0.385], ["Ga", 0.3333, 0.6667, 0.385], ["Ga", 0.3333, 0.1667, 0.385], ["Ga", 0.5, 0.5, 0.385], ["Ga", 0.6667, 0.8333, 0.385], ["Ga", 0.5, 0.0, 0.385], ["Ga", 0.6667, 0.3333, 0.385], ["Ga", 0.8333, 0.6667, 0.385], ["Ga", 0.8333, 0.1667, 0.385], ["N", 0.1667, 0.6667, 0.371], ["N", 0.3333, 1.0, 0.371], ["N", 0.1667, 0.1667, 0.371], ["N", 0.3333, 0.5, 0.371], ["N", 0.5, 0.8333, 0.371], ["N", 0.5, 0.3333, 0.371], ["N", 0.6667, 0.6667, 0.371], ["N", 0.8333, 1.0, 0.371], ["N", 0.6667, 0.1667, 0.371], ["N", 0.8333, 0.5, 0.371], ["N", 0.0, 0.8333, 0.371], ["N", 1.0, 0.3333, 0.371], ["H", 0.3333, 1.0, 0.3488], ["H", 0.1667, 0.1667, 0.3488], ["H", 0.3333, 0.5, 0.3488], ["H", 0.5, 0.8333, 0.3488], ["H", 0.6667, 0.6667, 0.3488], ["H", 0.6667, 0.1667, 0.3488], ["H", 0.8333, 0.5, 0.3488], ["H", 0.0, 0.8333, 0.3488], ["H", 1.0, 0.3333, 0.3488], ["Ga", 0.0019, 0.5034, 0.0009], ["Ga", 0.171, 0.8368, 0.9993], ["Ga", 0.0051, 0.002, 0.9966], ["Ga", 0.1698, 0.3354, 0.0023], ["Ga", 0.3295, 0.6715, 0.0035], ["Ga", 0.3384, 0.1693, 0.9996], ["Ga", 0.5105, 0.5018, 0.0031], ["Ga", 0.6578, 0.8348, 0.9981], ["Ga", 0.5145, 0.0017, 0.0004], ["Ga", 0.666, 0.3328, 0.9975], ["Ga", 0.8377, 0.6751, 0.9997], ["Ga", 0.8353, 0.1649, 0.998], ["N", 0.1631, 0.6679, 0.0156], ["N", 0.3443, 0.0039, 0.0129], ["N", 0.1703, 0.1688, 0.0136], ["N", 0.3402, 0.5043, 0.0136], ["N", 0.4973, 0.8312, 0.0161], ["N", 0.5029, 0.3334, 0.0148], ["N", 0.6703, 0.674, 0.0144], ["N", 0.8351, 0.9977, 0.0116], ["N", 0.6748, 0.173, 0.0136], ["N", 0.8332, 0.5026, 0.0121], ["N", 0.0045, 0.8382, 0.0137], ["N", 0.0025, 0.3364, 0.0145], ["Ga", 0.1653, 0.6671, 0.0573], ["Ga", 0.3352, 0.0003, 0.0558], ["Ga", 0.1666, 0.1658, 0.0562], ["Ga", 0.3344, 0.5005, 0.0568], ["Ga", 0.5006, 0.8336, 0.0576], ["Ga", 0.5004, 0.3323, 0.0568], ["Ga", 0.668, 0.6691, 0.0567], ["Ga", 0.8343, 0.9997, 0.055], ["Ga", 0.6683, 0.1681, 0.056], ["Ga", 0.8327, 0.5001, 0.0556], ["Ga", 0.0006, 0.8345, 0.0559], ["Ga", 0.9994, 0.3334, 0.0566], ["N", 0.0, 0.5, 0.0705], ["N", 0.1667, 0.8333, 0.0705], ["N", 0.0, 0.0, 0.0705], ["N", 0.1667, 0.3333, 0.0705], ["N", 0.3333, 0.6667, 0.0705], ["N", 0.3333, 0.1667, 0.0705], ["N", 0.5, 0.5, 0.0705], ["N", 0.6667, 0.8333, 0.0705], ["N", 0.5, 0.0, 0.0705], ["N", 0.6667, 0.3333, 0.0705], ["N", 0.8333, 0.6667, 0.0705], ["N", 0.8333, 0.1667, 0.0705], ["Ga", 0.0, 0.5, 0.1132], ["Ga", 0.1667, 0.8333, 0.1132], ["Ga", 0.0, 0.0, 0.1132], ["Ga", 0.1667, 0.3333, 0.1132], ["Ga", 0.3333, 0.6667, 0.1132], ["Ga", 0.3333, 0.1667, 0.1132], ["Ga", 0.5, 0.5, 0.1132], ["Ga", 0.6667, 0.8333, 0.1132], ["Ga", 0.5, 0.0, 0.1132], ["Ga", 0.6667, 0.3333, 0.1132], ["Ga", 0.8333, 0.6667, 0.1132], ["Ga", 0.8333, 0.1667, 0.1132], ["N", 0.1667, 0.6667, 0.1271], ["N", 0.3333, 1.0, 0.1271], ["N", 0.1667, 0.1667, 0.1271], ["N", 0.3333, 0.5, 0.1271], ["N", 0.5, 0.8333, 0.1271], ["N", 0.5, 0.3333, 0.1271], ["N", 0.6667, 0.6667, 0.1271], ["N", 0.8333, 1.0, 0.1271], ["N", 0.6667, 0.1667, 0.1271], ["N", 0.8333, 0.5, 0.1271], ["N", 0.0, 0.8333, 0.1271], ["N", 1.0, 0.3333, 0.1271], ["Ga", 0.1667, 0.6667, 0.1698], ["Ga", 0.3333, 1.0, 0.1698], ["Ga", 0.1667, 0.1667, 0.1698], ["Ga", 0.3333, 0.5, 0.1698], ["Ga", 0.5, 0.8333, 0.1698], ["Ga", 0.5, 0.3333, 0.1698], ["Ga", 0.6667, 0.6667, 0.1698], ["Ga", 0.8333, 1.0, 0.1698], ["Ga", 0.6667, 0.1667, 0.1698], ["Ga", 0.8333, 0.5, 0.1698], ["Ga", 0.0, 0.8333, 0.1698], ["Ga", 1.0, 0.3333, 0.1698], ["N", 0.0, 0.5, 0.1837], ["N", 0.1667, 0.8333, 0.1837], ["N", 0.0, 0.0, 0.1837], ["N", 0.1667, 0.3333, 0.1837], ["N", 0.3333, 0.6667, 0.1837], ["N", 0.3333, 0.1667, 0.1837], ["N", 0.5, 0.5, 0.1837], ["N", 0.6667, 0.8333, 0.1837], ["N", 0.5, 0.0, 0.1837], ["N", 0.6667, 0.3333, 0.1837], ["N", 0.8333, 0.6667, 0.1837], ["N", 0.8333, 0.1667, 0.1837], ["Ga", 0.0, 0.5, 0.2263], ["Ga", 0.1667, 0.8333, 0.2263], ["Ga", 0.0, 0.0, 0.2263], ["Ga", 0.1667, 0.3333, 0.2263], ["Ga", 0.3333, 0.6667, 0.2263], ["Ga", 0.3333, 0.1667, 0.2263], ["Ga", 0.5, 0.5, 0.2263], ["Ga", 0.6667, 0.8333, 0.2263], ["Ga", 0.5, 0.0, 0.2263], ["Ga", 0.6667, 0.3333, 0.2263], ["Ga", 0.8333, 0.6667, 0.2263], ["Ga", 0.8333, 0.1667, 0.2263], ["N", 0.1667, 0.6667, 0.2403], ["N", 0.3333, 1.0, 0.2403], ["N", 0.1667, 0.1667, 0.2403], ["N", 0.3333, 0.5, 0.2403], ["N", 0.5, 0.8333, 0.2403], ["N", 0.5, 0.3333, 0.2403], ["N", 0.6667, 0.6667, 0.2403], ["N", 0.8333, 1.0, 0.2403], ["N", 0.6667, 0.1667, 0.2403], ["N", 0.8333, 0.5, 0.2403], ["N", 0.0, 0.8333, 0.2403], ["N", 1.0, 0.3333, 0.2403], ["H", 0.3333, 1.0, 0.2625], ["H", 0.1667, 0.1667, 0.2625], ["H", 0.3333, 0.5, 0.2625], ["H", 0.5, 0.8333, 0.2625], ["H", 0.6667, 0.6667, 0.2625], ["H", 0.6667, 0.1667, 0.2625], ["H", 0.8333, 0.5, 0.2625], ["H", 0.0, 0.8333, 0.2625], ["H", 1.0, 0.3333, 0.2625], ["O", 0.7785, 0.0313, 0.815], ["Si", 0.1481, 0.6714, 0.6623], ["Si", 0.89, 0.1543, 0.7909], ["Si", 0.0523, 0.3951, 0.8315], ["Si", 0.656, 0.4774, 0.6662], ["O", 0.5854, 0.747, 0.6459], ["O", 0.9889, 0.9902, 0.8217], ["O", 0.1817, 0.8427, 0.9041], ["O", 0.512, 0.6092, 0.861], ["O", 0.9606, 0.0932, 0.7687], ["O", 0.2177, 0.3501, 0.651], ["Hf", 0.2807, 0.9005, 0.7717], ["O", 0.9047, 0.215, 0.9602], ["O", 0.3023, 0.5954, 0.9094], ["Si", 0.8677, 0.9912, 0.8404], ["Hf", 0.929, 0.1259, 0.9053], ["Hf", 0.7353, 0.6689, 0.87], ["O", 0.3549, 0.3134, 0.7], ["O", 0.3856, 0.5666, 0.6913], ["Si", 0.1979, 0.8876, 0.833], ["O", 0.3272, 0.2869, 0.8646], ["O", 0.0437, 0.0216, 0.9577], ["O", 0.0878, 0.5293, 0.811], ["N", 0.5864, 0.7409, 0.9507], ["N", 0.6828, 0.6491, 0.8174], ["Hf", 0.4792, 0.76, 0.6763], ["O", 0.499, 0.4541, 0.6524], ["O", 0.3124, 0.6768, 0.9633], ["O", 0.7767, 0.9618, 0.9236], ["O", 0.783, 0.232, 0.7065], ["O", 0.772, 0.1821, 0.8992], ["Si", 0.6834, 0.5436, 0.791], ["O", 0.9559, 0.9914, 0.6514], ["Hf", 0.9365, 0.5566, 0.8274], ["N", 0.3799, 0.1262, 0.9048], ["N", 0.6517, 0.4991, 0.7019], ["O", 0.3418, 0.1728, 0.9593], ["O", 0.2607, 0.2447, 0.7964], ["O", 0.856, 0.9249, 0.7059], ["O", 0.1655, 0.7068, 0.6965], ["Hf", 0.1802, 0.695, 0.9334], ["O", 0.6413, 0.315, 0.8989], ["Si", 0.3385, 0.3259, 0.6647], ["Hf", 0.8502, 0.3932, 0.8887], ["Hf", 0.3754, 0.5514, 0.9439], ["N", 0.2463, 0.0447, 0.7522], ["O", 0.335, 0.89, 0.8171], ["O", 0.3722, 0.4006, 0.9173], ["O", 0.7942, 0.2157, 0.7794], ["Si", 0.6254, 0.9064, 0.9385], ["O", 0.8129, 0.6869, 0.9605], ["O", 0.8038, 0.5341, 0.8624], ["O", 0.3303, 0.1841, 0.6518], ["Si", 0.2691, 0.1349, 0.879], ["O", 0.5354, 0.3933, 0.792], ["O", 0.76, 0.8545, 0.8578], ["O", 0.0068, 0.5934, 0.9032], ["Hf", 0.4949, 0.5345, 0.7209], ["O", 0.9317, 0.1166, 0.8638], ["O", 0.6561, 0.591, 0.9114], ["O", 0.1242, 0.0105, 0.6945], ["O", 0.8199, 0.5287, 0.793], ["Hf", 0.1898, 0.0061, 0.9356], ["Si", 0.0401, 0.741, 0.8851], ["Hf", 0.5521, 0.9696, 0.8152], ["Si", 0.7124, 0.9162, 0.7163], ["O", 0.032, 0.5052, 0.6542], ["O", 0.2997, 0.6929, 0.65], ["O", 0.2454, 0.0269, 0.8519], ["O", 0.0541, 0.4638, 0.7181], ["O", 0.6409, 0.9593, 0.6891], ["O", 0.0278, 0.5018, 0.9586], ["O", 0.8235, 0.2091, 0.6518], ["Si", 0.5323, 0.6457, 0.825], ["O", 0.6493, 0.3287, 0.6542], ["O", 0.6921, 0.3537, 0.7441], ["O", 0.3943, 0.5135, 0.8106], ["O", 0.7059, 0.0025, 0.743], ["O", 0.5194, 0.7828, 0.8185], ["O", 0.4959, 0.9824, 0.6497], ["Si", 0.6695, 0.6458, 0.9446], ["O", 0.4988, 0.0167, 0.7739], ["O", 0.1135, 0.7793, 0.6469], ["N", 0.0808, 0.7417, 0.8496], ["N", 0.9086, 0.3781, 0.8491], ["Hf", 0.6626, 0.1622, 0.7466], ["O", 0.9188, 0.5992, 0.7269], ["Si", 0.0754, 0.617, 0.7255], ["O", 0.1261, 0.0908, 0.8994], ["Hf", 0.6299, 0.1362, 0.6749], ["O", 0.0282, 0.3432, 0.9137], ["O", 0.7774, 0.6058, 0.6491], ["O", 0.1349, 0.895, 0.8001], ["Hf", 0.9678, 0.3212, 0.6867], ["O", 0.6893, 0.5869, 0.7546], ["Hf", 0.3079, 0.1128, 0.7121], ["Si", 0.7497, 0.5092, 0.7319], ["O", 0.6338, 0.3121, 0.9587], ["O", 0.1725, 0.425, 0.8546], ["O", 0.5911, 0.7511, 0.7173], ["Hf", 0.1095, 0.0648, 0.7859], ["O", 0.0196, 0.2648, 0.8103], ["O", 0.5591, 0.056, 0.8522], ["O", 0.5195, 0.9289, 0.9175], ["O", 0.3838, 0.4445, 0.7555], ["Hf", 0.5589, 0.0979, 0.8932], ["Si", 0.0322, 0.3599, 0.9488], ["Hf", 0.5023, 0.3148, 0.9296], ["O", 0.4916, 0.1073, 0.7083], ["Hf", 0.3302, 0.4593, 0.8776], ["O", 0.1826, 0.3822, 0.9617], ["Si", 0.9908, 0.0253, 0.6854], ["Si", 0.3893, 0.3951, 0.7887], ["N", 0.175, 0.8362, 0.9592], ["O", 0.9216, 0.782, 0.8903], ["O", 0.5335, 0.4987, 0.9613], ["O", 0.0231, 0.1839, 0.6929], ["O", 0.6299, 0.983, 0.9699], ["O", 0.1761, 0.7182, 0.7512]]}, "definitions": "The barrier for holes is the channel's valence edge less the insulator's, and that for electrons is the insulator's conduction edge less the channel's. By our own rule, the glass's valence edge passes over one filled level for every 20 anions, which in oxides usually puts it 0.2 to 0.7 eV under the highest, and with nitrogen can put it further. Its conduction edge passes over up to as many empty levels that are spread over fewer than ten atoms.", "run_times": ["r²SCAN and HSE06 on the channel's crystal (4 atoms): 11 s on 16 vCPUs (Intel Xeon).", "melt, quench and vibrations of the glass with PET-MAD, 6 runs (110 atoms): 925 to 1,493 s each on 4 vCPUs (Intel Xeon).", "r²SCAN relaxation of the glass in the DFT code, 6 runs (110 atoms): 160 to 501 s each on 16 vCPUs (AMD EPYC).", "levels of the glass in the DFT code, once with HSE06 and twice with dielectric-dependent PBE0, 6 runs (110 atoms): 530 to 707 s each on 16 vCPUs (AMD EPYC, Intel Xeon).", "melt and quench of the insulator on the channel with PET-MAD, 10 runs (287 atoms): 1,069 to 3,709 s each on 16 vCPUs (AMD EPYC, Intel Xeon).", "r²SCAN relaxation of the stack in the DFT code, 10 runs (377 atoms): 346 to 1,302 s each on 16 vCPUs (AMD EPYC, Intel Xeon)."]}